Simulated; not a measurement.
{"formula": "K2Mg(SO4)2·2H2O", "space_group": "P-1", "property": "band gap", "method": {"name": "HSE06, without phonons or spin–orbit coupling, but for the values that name the coupling", "program": "dft"}, "notes": ["HSE06's band edges were sought on its k-mesh, at points where the ground state's bands lie at or near their edges, and where its own levels pointed to a narrower gap. So a place that symmetry doesn't fix is usually taken from those bands, and is only rough.", "Coordinates of k are in the reciprocal axes of the conventional cell."], "values": {"band_gap_eV": 7.35, "gap_type": "indirect", "valence_top_at": "near k = (0.01, 0.21, −0.36)", "conduction_bottom_at": "Γ", "least_direct_gap_eV": 7.39, "least_direct_gap_at": "Γ", "band_gap_with_spin_orbit_eV": 7.35}, "structure": {"cell": {"a": 5.414, "b": 6.414, "c": 7.433, "alpha": 112.66, "beta": 93.9, "gamma": 110.63}, "sites": [["K", "2i", 0.3475, 0.7143, 0.2508], ["Mg", "1a", 0, 0, 0], ["H", "2i", 0.0823, 0.1503, 0.7051], ["H", "2i", 0.0841, 0.142, 0.3897], ["S", "2i", 0.3293, 0.6604, 0.7683], ["O", "2i", 0.0335, 0.9872, 0.2693], ["O", "2i", 0.1316, 0.7112, 0.8912], ["O", "2i", 0.2211, 0.3868, 0.6464], ["O", "2i", 0.3665, 0.787, 0.6401], ["O", "2i", 0.4096, 0.2624, 0.0921]], "relaxed_in": "r²SCAN", "starting_structure": "a calculated one from the Open Quantum Materials Database"}, "ground_state": {"method": "r²SCAN", "program": "dft", "energy_above_hull_meV_per_atom": 6, "band_gap_eV": 6.14, "magnetic_order": "none"}, "notes_on_the_results": {"notes": ["Spin–orbit coupling doesn't change the gap in r²SCAN on this structure, and so is taken not to change HSE06's."], "on_the_method": {"known_error": "In our tests on 19 crystals other than halides to which it gave over 6 eV, HSE06 missed the measured gap, mostly an edge of absorption, by 0.65 eV on average, and was usually too narrow."}}, "run_times": {"this_property": ["HSE06 single point with band energies (19 atoms, 36 k-points, bands at 7 k-points): 16 s on 16 vCPUs (Intel Xeon).", "r²SCAN+SOC single point with band energies (19 atoms, 60 k-points, with a search for the band edges over many further k-points): 19 s on 16 vCPUs (Intel Xeon).", "Together these used 9.3 vCPU-minutes.", "Of these, the runs added for a study of the band edges with spin–orbit coupling (methods run: r²SCAN+SOC) used 5.1 vCPU-minutes.", "A calculation may also rest on runs that weren't added for it."]}}